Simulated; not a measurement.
{"formula": "YAg3", "space_group": "Pmmn", "property": "optical response and colour of a metal", "method": {"name": "r²SCAN", "program": "dft", "known_error": "In our tests on 21 metals, its reflectance near 633 nm missed the measured one by 4 percentage points in the median, but by 19 to 28 in copper, TiN and AuAl₂, and in an earlier test by 38 in VN."}, "notes": ["The spectrum is that of independent particles, without local fields or spin–orbit coupling. The free electrons' damping isn't calculated, but taken as 0.1 eV. The transitions between bands are smeared by 0.1 eV, and their lifetimes, which would smooth peaks and dips, are left out.", "A reflectance is a flat surface's at normal incidence, and the colour is that of its mirror reflection in daylight. They and ε are means over polarisations. The film is free-standing and has that mean ε, and the sunlight is AM1.5G. The sphere is far smaller than the wavelength, and a value for a range is a mean over photon energy.", "r²SCAN puts the filled d bands of Ag too high, so any transitions from them begin too low, in a true metal by some tenths of an eV.", "The lowest plasmon is taken as the first energy at which ε₁ rises through zero with an ε₂ under 2, or under 5 if that zero is sharp. The strongest peak of energy loss can lie far higher. Over 8 eV ε₁ often grazes zero, so the plasmon can be many eV wide, and another zero could have counted. Its energy hasn't been tested against measurement."], "caution": "The crystal's structure or ground state is in some doubt; see the notes after the results.", "structure": {"origin_choice": 2, "cell": {"a": 4.996, "b": 6.177, "c": 5.206}, "sites": [["Y", "2a", 0.25, 0.25, 0.1516], ["Ag", "2b", 0.25, 0.75, 0.1857], ["Ag", "4e", 0.25, 0.5055, 0.6582]], "relaxed_in": "r²SCAN", "starting_structure": "a calculated one from the Alexandria database"}, "values": {"unscreened_plasma_energy_of_free_electrons_eV": 4.53, "least_unscreened_plasma_energy_over_polarisations_eV": 3.81, "polarisation_of_plasmon_and_onset": "along b", "lowest_plasmon_eV": 10.17, "interband_onset_eV": null, "reflectance_percent": {"450 nm": 48, "550 nm": 60, "633 nm": 61, "650 nm": 61}, "permittivity_at_633_nm": {"ε1": -5.8, "ε2": 12}, "interband_ε2": {"0.5 eV": 87, "0.75 eV": 53, "1 eV": 30, "1.25 eV": 22, "1.5 eV": 15, "2 eV": 12, "3 eV": 6.5, "5 eV": 7.2}, "plasmonic_quality_−ε1/ε2_at_633_nm": 0.47, "colour_CIELAB": {"L*": 81, "a*": -1, "b*": 10, "C*": 10}, "sunlight_absorbed_by_an_opaque_piece_percent": 36, "daylight_through_a_10_nm_film_percent": 37, "width_of_hyperbolic_range_eV": 0.0, "absorption_of_a_small_sphere_in_water_um2_per_um3": {"400 to 700 nm": 29, "700 to 1350 nm": 5.5}, "mean_interband_ε2_from_800_to_2500_nm": 38}, "ground_state": {"method": "r²SCAN", "program": "dft", "energy_above_hull_meV_per_atom": 12, "magnetic_order": "none"}, "notes_on_the_results": {"notes": ["The free electrons' plasma energy is 4.53 eV (4.7 along a, 5.0 along b and 3.8 along c). The plasmon is given for light polarised along b, where the crystal conducts best. That polarisation's ε₁ first rises through zero at 3.94 eV, but with an ε₂ of 3.2 that is too damped to count as a plasmon. With such a loss a zero counts only if its width is under a fifth of its energy, and this one's width is 1.03 eV. The lowest zero that is sharp, or has little loss, is the plasmon at 10.17 eV.", "Up to 8 eV, the mean ε₂ of the transitions between bands has a local peak of 8.3 at 4.7 eV. For light polarised along b, the ε₂ of the transitions between bands is already over 1 at 0.3 eV, the lowest energy that is looked at, so no onset is given. A clear window, in which it stays under 1 just above the plasmon, is looked for only where the plasmon lies under 5 eV.", "At 633 nm, by axis, ε is −4.1 + 11i along a, −12 + 7.4i along b and −0.79 + 18i along c. Depending on the polarisation, it reflects 53% along a, 77% along b and 53% along c, a contrast of 24 points.", "Between 0.5 and 5 eV, a small sphere of it in water absorbs with its most prominent peak at 3.20 eV, where its cross-section for each volume is 55 μm² per μm³ and ε is −2.4 + 3.6i for the polarisation that absorbs most. The sphere's plasmon needs ε₁ near −3.5 and a small ε₂.", "From 2.63 eV to 3.94 eV, ε₁ is negative for one polarisation and positive for another, and that is the widest of several such stretches. But to count as hyperbolic it has to be larger in size than ε₂ in both, and no such range is 0.05 eV wide. Within that stretch it comes nearest at 3.36 eV, where ε is 1.7 + 6.1i along a, −1.1 + 3.7i along b and −1.4 + 6.8i along c.", "The remaining notes are on the crystal's structure and ground state.", "Learned potentials relaxed some other structures of this formula and put them higher, and DFT didn't calculate them, so one may still be lower."]}, "run_times": {"this_property": ["r²SCAN single point with independent-particle optics (8 atoms, 360 k-points, 180-point k-mesh for the optics, 127 bands, k·p interpolation between the k-points): 57 s on 4 vCPUs (AMD EPYC)."]}}